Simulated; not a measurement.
{"formula": "Sc5Pt9Ge7", "space_group": "P-6", "property": "electric field gradients and quadrupole couplings", "method": {"name": "r²SCAN", "program": "dft", "known_error": "These runs use's own PAW data, which differ from the ground state's."}, "notes": ["The gradients are for atoms at rest. Vzz is the tensor's principal value of largest size. A coupling is the size of eQVzz/h, for the isotope's tabulated quadrupole moment Q (Stone, IAEA, INDC(NDS)-0833, 2021). A site's number counts its element's sites in the structure's order.", "Spin–orbit coupling is left out, which can move the gradients at and beside Pt. In our tests it moved some heavy elements' by next to nothing, and Bi's in Bi₂Se₃ by over half."], "caution": "Some of these results are doubtful; see the notes after them.", "values": {"sites": {"Sc1": {"Vzz_1e21_V_per_m2": -0.45, "asymmetry": 0.0, "isotope": "45Sc", "quadrupole_coupling_size_MHz": 2.42, "highest_NQR_line_MHz": 0.518}, "Sc2": {"Vzz_1e21_V_per_m2": -1.41, "asymmetry": 0.0, "isotope": "45Sc", "quadrupole_coupling_size_MHz": 7.48, "highest_NQR_line_MHz": 1.6}, "Sc3": {"Vzz_1e21_V_per_m2": -1.06, "asymmetry": 0.98, "isotope": "45Sc", "quadrupole_coupling_size_MHz": 5.62, "highest_NQR_line_MHz": 1.08}, "Pt1": {"Vzz_1e21_V_per_m2": 12.1, "asymmetry": 0.85, "Vzz_axis": "at right angles to c"}, "Pt2": {"Vzz_1e21_V_per_m2": 10.4, "asymmetry": 0.42, "Vzz_axis": "along c"}, "Pt3": {"Vzz_1e21_V_per_m2": -9.56, "asymmetry": 0.06, "Vzz_axis": "at right angles to c"}, "Ge1": {"Vzz_1e21_V_per_m2": -4.33, "asymmetry": 0.0, "isotope": "73Ge", "quadrupole_coupling_size_MHz": 20.5, "highest_NQR_line_MHz": 3.42}, "Ge2": {"Vzz_1e21_V_per_m2": -6.22, "asymmetry": 0.65, "isotope": "73Ge", "quadrupole_coupling_size_MHz": 29.5, "highest_NQR_line_MHz": 4.74}, "Ge3": {"Vzz_1e21_V_per_m2": -5.09, "asymmetry": 0.94, "isotope": "73Ge", "quadrupole_coupling_size_MHz": 24.1, "highest_NQR_line_MHz": 3.72}}}, "structure": {"cell": {"a": 10.204, "c": 3.926}, "sites": [["Sc", "1a", 0, 0, 0], ["Sc", "1d", "1/3", "2/3", 0.5], ["Sc", "3j", 0.4371, 0.2062, 0], ["Pt", "3j", 0.1119, 0.7273, 0], ["Pt", "3k", 0.0197, 0.2541, 0.5], ["Pt", "3k", 0.5071, 0.4564, 0.5], ["Ge", "1f", "2/3", "1/3", 0.5], ["Ge", "3j", 0.0963, 0.4761, 0], ["Ge", "3k", 0.239, 0.2183, 0.5]], "relaxed_in": "r²SCAN", "starting_structure": "a guess, made by putting other elements into another crystal's structure, and relaxing or resizing it with learned potentials"}, "ground_state": {"method": "r²SCAN", "program": "dft", "energy_above_hull_meV_per_atom": 8, "magnetic_order": "none"}, "notes_on_the_results": {"notes": ["By Löwdin's projections in the DFT code, Pt1's d orbitals hold 8.98 electrons, and dxy + dx²−y² − (dxz + dyz)/2 − dz² is +0.05, with z along the axis of Vzz; Pt2's d orbitals hold 9.00 electrons, and dxy + dx²−y² − (dxz + dyz)/2 − dz² is −0.11, with z along the axis of Vzz; Pt3's d orbitals hold 8.98 electrons, and dxy + dx²−y² − (dxz + dyz)/2 − dz² is −0.04, with z along the axis of Vzz. These counts move charge from anions to cations, so they compare only between sites with like neighbours, and to about 0.03 electron. A positive imbalance makes Vzz more positive, but uneven p orbitals, which aren't counted, often outweigh it.", "The gradient at Pt1, Pt2 and Pt3 is what is left of large parts that cancel.", "At Sc1, Sc2, Sc3, Ge1, Ge2 and Ge3, a coarser mesh of k-points may change the gradient by up to a quarter, or by 0.04 × 10²¹ V/m² where it is small.", "We haven't compared a gradient at Pt1, Pt2 and Pt3 with measurement, so the known error doesn't cover it.", "Where the asymmetry is near 1, Vzz's sign and axis say little."]}, "run_times": {"this_property": ["r²SCAN single point with electric field gradients (21 atoms, 784 k-points): 7.9 min on 4 vCPUs (Intel Xeon).", "r²SCAN single point with electric field gradients on a coarser k-mesh as a check (21 atoms, 325 k-points): 2.4 min on 4 vCPUs (Intel Xeon).", "r²SCAN single point (21 atoms, 325 k-points): 19 s on 16 vCPUs (AMD EPYC).", "Together these used 46 vCPU-minutes."]}}